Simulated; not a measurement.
{"formula": "CrFe", "space_group": "P4/nmm", "property": "electric field gradients and quadrupole couplings", "method": {"name": "r²SCAN", "program": "dft", "known_error": "In our tests on 74 crystals, none a known magnet or with a U, 83 quadrupole couplings lay typically 10% from the measured ones, but small ones can be far off, and in four salts with nearly degenerate d orbitals Fe's Mössbauer splittings were mostly 1.6 to 3 times too large."}, "notes": ["The gradients are for atoms at rest. Vzz is the tensor's principal value of largest size. A coupling is the size of eQVzz/h, for the isotope's tabulated quadrupole moment Q (Stone, IAEA, INDC(NDS)-0833, 2021). A site's number counts its element's sites in the structure's order.", "The gradients are those of the magnetic state, whose order, uneven filling of the orbitals or slight distortion can give a site a gradient or an asymmetry that the structure's symmetry forbids. Where it makes a site's atoms differ, the largest is given. An NQR line leaves out the hyperfine field of that order, which would split it.", "The remaining notes are on the crystal's structure and ground state.", "r²SCAN puts the magnetic metals Cr, Fe and Co too low in energy beside many of their compounds, so one that has been made can seem unstable, most of all where that element is among its competing phases.", "r²SCAN can give a metal moments that are too large, or that the real one lacks, and can choose the wrong order."], "values": {"sites": {"Cr1": {"Vzz_1e21_V_per_m2": 0.78, "asymmetry": 0.0, "Vzz_axis": "along c", "isotope": "53Cr", "quadrupole_coupling_size_MHz": 2.85, "highest_NQR_line_MHz": 1.42}, "Cr2": {"Vzz_1e21_V_per_m2": 1.34, "asymmetry": 0.0, "Vzz_axis": "along c", "isotope": "53Cr", "quadrupole_coupling_size_MHz": 4.87, "highest_NQR_line_MHz": 2.43}, "Fe1": {"Vzz_1e21_V_per_m2": 0.89, "asymmetry": 0.0}, "Fe2": {"Vzz_1e21_V_per_m2": 0.0}}}, "structure": {"origin_choice": 2, "cell": {"a": 4.078, "c": 5.921}, "sites": [["Cr", "2a", 0.75, 0.25, 0], ["Cr", "2c", 0.25, 0.25, 0.2384], ["Fe", "2b", 0.75, 0.25, 0.5], ["Fe", "2c", 0.25, 0.25, 0.743]], "relaxed_in": "r²SCAN", "starting_structure": "a calculated one from the Alexandria database"}, "ground_state": {"method": "r²SCAN", "program": "dft", "energy_above_hull_meV_per_atom": 211, "magnetic_order": "ferrimagnetic"}, "notes_on_the_results": {"notes": ["By Löwdin's projections, Cr1's d orbitals hold 5.14 electrons, and dxy + dx²−y² − (dxz + dyz)/2 − dz² is +0.06, with z along the axis of Vzz; Cr2's d orbitals hold 5.24 electrons, and dxy + dx²−y² − (dxz + dyz)/2 − dz² is +0.07, with z along the axis of Vzz. These counts move charge from anions to cations, so they compare only between sites with like neighbours, and to about 0.03 electron. A positive imbalance makes Vzz more positive, but uneven p orbitals, which aren't counted, often outweigh it.", "At Fe2, Vzz is under 0.005 in size, and is counted as zero.", "At Fe1, a coarser mesh of k-points may change the gradient by up to a quarter, or by 0.04 × 10²¹ V/m² where it is small.", "The remaining notes are on the crystal's structure and ground state.", "Another structure of this formula, one from Alexandria in space group Cmme, lies 18 meV per atom below the crystal."]}, "run_times": {"this_property": ["r²SCAN single point with electric field gradients, 2 runs (8 atoms, spin-polarised): 37 s (3,920 k-points) and 63 s (1,792 k-points) on 16 vCPUs.", "r²SCAN single point (8 atoms, 864 k-points, spin-polarised): 1.7 min on 4 vCPUs (Intel Xeon).", "Together these used 34 vCPU-minutes."]}}